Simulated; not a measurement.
{"formula": "VMoO5", "space_group": "Cm", "property": "pair of antisites", "of": {"defect": "Mo and V on each other's sites", "charge": 0}, "method": {"name": "r²SCAN+U (U = 1 eV on V and 2.7 eV on Mo) supercell, relaxed in a fixed cell", "program": "dft", "known_error": "It wasn't checked against measurement; in our tests larger cells changed it by up to 0.52 eV, and may change it by more where the two atoms aren't neighbours or leave their sites."}, "notes": ["Two nearby atoms of unlike elements, from among Mo and V, were exchanged in an antiferromagnetic supercell of 84 atoms that repeats every 10.4 Å, and all atoms were relaxed in the fixed cell.", "Only the neutral defect was calculated, though in a crystal with a gap a charged one may cost less.", "The remaining notes are on the crystal's structure and ground state.", "r²SCAN+U can choose the wrong magnetic order, or give one to a crystal that really has none.", "A U can give moments to a compound with one d electron that really has none, as it does the metal SrVO₃, and VO₂, whose ions really pair."], "caution": "Some of these results are doubtful; see the notes after them.", "structure": {"cell": {"a": 9.396, "b": 3.748, "c": 6.48, "beta": 131.94}, "sites": [["V", "2a", 0, 0, 0], ["Mo", "2a", 0.1272, 0, 0.675], ["O", "2a", 0.0494, 0, 0.3445], ["O", "2a", 0.2147, 0, 0.1134], ["O", "2a", 0.4149, 0, 0.9339], ["O", "2a", 0.6853, 0, 0.7521], ["O", "2a", 0.916, 0, 0.619]], "relaxed_in": "r²SCAN+U (U = 1 eV on V and 2.7 eV on Mo)", "starting_structure": "a calculated one from the Materials Project"}, "values": {"energy_to_exchange_two_nearby_atoms_eV": -0.04}, "ground_state": {"method": "r²SCAN+U", "program": "dft", "energy_above_hull_meV_per_atom": 64, "magnetic_order": "antiferromagnetic"}, "notes_on_the_results": {"notes": ["The cheapest pair is Mo–V (3.04 Å), whose exchange takes −0.04 eV. Since that is below zero, the crystal is lower with some atoms exchanged than in this order.", "The mean distance to the atoms that were nearest to each site goes from 1.84 to 1.85 Å with V on Mo's site (4 O, which end at 1.64 to 1.94 Å) and from 1.62 to 1.68 Å with Mo on V's site (1 O).", "The exchanged atoms' moments: V +0.7 μB, against +0.6 on its own site. Each is counted in a sphere whose size follows the atom's shortest bond, so part of a change can come from that. The crystal's gap in r²SCAN+U is 1.29 eV, and the swap leaves no level deep in it, and no free electrons or holes.", "With a U, electrons can settle in several states. Those beside the swap weren't fully searched, and no start moved an electron between atoms, so a lower state may have been missed.", "A learned potential (PET-OMat) gave DFT its first guesses, and found no other low minimum by pushing the atoms around this pair, leaving aside any in which it goes back. Also relaxed: Mo–V (3.22 Å), 0.01 eV higher.", "The remaining notes are on the crystal's structure and ground state.", "The crystal lies 64 meV per atom above another structure of this formula, one from our own calculations in space group P4/n.", "Another structure of this formula, one from the Materials Project in space group P4/n, lies 45 meV per atom below the crystal."]}, "run_times": {"this_property": ["The learned potential PET-OMat, relaxations of a supercell with an antisite pair (84 atoms, 2 defect positions): 1.8 min on 16 vCPUs (AMD EPYC).", "r²SCAN+U relaxation in a fixed cell, 3 runs (84 atoms, 8 k-points, spin-polarised): from 93 s (7 steps) to 2.0 min (6 steps) on 16 vCPUs (AMD EPYC), summing to 5.2 min.", "r²SCAN+U single point, 12 runs (spin-polarised): from 14 s (14 atoms, 108 k-points) to 2.2 min (84 atoms, 18 k-points) on 16 vCPUs (AMD EPYC), summing to 15 min.", "r²SCAN+U single point (14 atoms, 48 k-points, spin-polarised): 16 s on 4 vCPUs (AMD EPYC).", "Together these used 5.8 vCPU-hours.", "Its runs, timed or not, include those on the perfect crystal."]}}